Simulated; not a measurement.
{"film": "amorphous InGaZnO₄ of low density (5.24 g/cm³)", "defect": "one H in an oxygen vacancy", "method": "Plane-wave PAW DFT in VASP 6.6.1, with the potentials In_d, Ga_d_GW, Zn, O and H, at 450 eV, in a periodic amorphous cell of about 72 metal atoms, made self-consistent at the one k-point (¼, ¼, ¼). Each run begins with a rough one in PBEsol, which in a charged cell gives a BRMIX warning, as it starts from neutral atoms. Every run is a single point at a structure that r²SCAN relaxed in our DFT code, in a cell that a learned potential had quenched. A defect's structure is a minimum from a search about one site. It needn't be the lowest there, nor its charge the stable one. The cell has one defect for about 100 O, and a uniform background cancels any charge. Its O are matched to the perfect film's by the least movement, which also names any vacant site, and a distance from the defect is from the nearest of that site and its H. r²SCAN and LAK are meta-GGAs, and HSE06 is a screened hybrid. A quadrupole coupling, as NMR sees it, is C_Q = eQV_zz/h, where V_zz is the largest principal value in size of the electric field gradient at the nucleus, with the atoms at rest and no spin. η is that tensor's asymmetry, from 0 to 1, and near 1 the sign of C_Q means little. Q is 2.85783 for ²H, −25.58 for ¹⁷O, 772 for ¹¹⁵In, 107 for ⁷¹Ga and 122 for ⁶⁷Zn, in mb (Pyykkö, Mol. Phys. 116, 1328, 2018), the last good to 8%. The cores are frozen, so their polarisation is left out. The atoms described are any H, any hydroxyl's O, the nearest metal to any H on metal and, where electrons are trapped, the nearby metal or pair of metals whose spheres gain most s electrons in r²SCAN. Beside an H, those must also match the metals that hold the electrons in our DFT code. If that leaves no O or no metal, the most changed one is added, which is that within 4 Å whose 1s level the defect moves most, up or down. In, Ga and Zn count as bonded to O within 2.65, 2.35 and 2.5 Å, and to H within 2.45, 2.2 and 2.25, and H to O within 1.3.", "film's_making": "The film is modelled by 8 cubic, periodic and stoichiometric cells of 168 atoms, with no surface and no hydrogen of their own. A learned potential cooled each from a melt, at 10 K/ps from 1,900 to 700 K, in a swollen box that it then released, which left it less dense, with wider voids. r²SCAN relaxed the cells to zero pressure, though a cube keeps a shear stress of about 1 GPa, and aged them: it put a vacancy (neutral, and +2) or a proton at each O, or a hydride beside each metal atom, relaxed, undid that and relaxed again, and kept any form that was over 0.04 eV lower with no O–O or metal–metal bond. A wider search can still find lower ones. A sputtered or ALD film isn't made so, and its structure may differ.", "known_errors": "Against PySCF's r²SCAN with all electrons in 11 small molecules, the gradients at In, Ga and Zn were on average 10 to 12% too small with the usual potentials, and 2 to 4% with semicore ones, which free the next s and p shells. With either they were about 4% too small at O, and 3% too large at H. In four cells of amorphous InGaZnO₄, semicore potentials raised In's by 10%, Ga's by 9% and Zn's by 4%. No value here is corrected for that. In five defects' cells with the usual potentials, a cutoff of 600 eV or four k-points moved an element's in r²SCAN by under 1% on average. No larger cell was tried, and no second code has repeated a film.", "lab_check": "Against seven measured couplings of Zn, Ga and O in crystalline oxides and hydroxides, r²SCAN's median miss was 20%, which misses our bar of 15%, LAK's 20% and HSE06's 18%. r²SCAN's were 20 to 26% too small at three Ga, 43% at the one Zn, and up to 17% too large at three O. With semicore potentials, which we tried afterwards, its median miss was 18%. We found none at In or H, or in a film.", "series": "Quadrupole couplings: single H atoms in oxygen vacancies in amorphous InGaZnO₄ of low density (5.24 g/cm³)", "cell": {"name": "cell 5, site 151", "atoms_with_no_defect": "In24 Ga24 Zn24 O96", "side_Å": 13.19, "film's_density_g/cm³": 5.24}, "charge": "+1", "hydrogen_is": "H on metal", "metals_about_the_vacant_site_in_the_perfect_film": "Ga2Zn", "atoms_within_4_Å_of_the_defect_or_described_below,_by_their_numbers_in_this_cell,_xyz_in_Å": "the vacant site: 0.00 -0.01 -0.22; H 167: 0.00 0.00 0.00; Ga 42: 0.64 0.09 1.44; Ga 25: -1.47 0.53 -1.56; O 94: 0.08 1.50 -2.13; Zn 70: 1.61 0.35 -2.36; O 96: -0.78 0.16 2.74; O 76: -2.08 2.06 -0.76; O 108: 1.34 -1.41 2.33; O 131: 2.20 1.10 1.78; O 111: -2.92 -0.54 -0.96; O 100: 1.38 -1.47 -2.68; O 137: -1.49 -0.61 -3.10; O 163: 3.03 -1.33 0.02; O 157: -0.16 2.97 1.58; O 102: -0.50 -3.39 0.40; In 10: -0.63 3.51 -0.47; O 153: 3.11 1.13 -1.60; In 23: -2.93 -0.11 2.30; O 79: -2.22 -2.08 2.20; In 9: 3.76 0.78 0.31; Ga 44: -0.14 -1.83 -3.63; In 22: -0.38 -2.03 3.39; In 8: 2.66 -2.65 -1.56", "nuclei": [{"nucleus": "²H of atom 167", "is": "an H on metal", "neighbours_(and_how_many_O_each_metal_has)": "Ga at 1.58 Å (3 O); nearest O at 2.61 and 2.85 Å", "C_Q_MHz": {"r²SCAN": 0.082, "LAK": 0.086, "HSE06": 0.084}, "η": {"r²SCAN": 0.05, "LAK": 0.05, "HSE06": 0.06}}, {"nucleus": "¹⁷O of atom 94", "is": "the most changed O within 4 Å", "neighbours_(and_how_many_O_each_metal_has)": "Zn at 1.92 Å (3 O), Ga at 1.92 Å (4 O), Zn at 1.99 Å (4 O)", "from_the_defect_Å": 2.44, "in_the_perfect_film": "Zn at 1.92 Å (4 O), Zn at 2.00 Å (4 O), In at 2.21 Å (5 O), In at 2.23 Å (6 O)", "moved_from_there_Å": 0.72, "in_the_perfect_film_in_r²SCAN": {"C_Q_MHz": 1.65, "η": 0.76}, "C_Q_MHz": {"r²SCAN": 3.66, "LAK": 3.41, "HSE06": 3.78}, "η": {"r²SCAN": 0.24, "LAK": 0.28, "HSE06": 0.24}}, {"nucleus": "⁷¹Ga of atom 42", "is": "the nearest metal to an H on metal", "neighbours": "O at 1.88, 1.90 and 1.92 Å; H at 1.58 Å; nearest metal In at 3.05 Å", "from_the_defect_Å": 1.58, "in_the_perfect_film": "O at 1.84, 1.93, 1.93, 2.06 and 2.13 Å; nearest metal Zn at 2.94 Å", "moved_from_there_Å": 0.4, "in_the_perfect_film_in_r²SCAN": {"C_Q_MHz": 11.7, "η": 0.72}, "C_Q_MHz": {"r²SCAN": -23.6, "LAK": -23.3, "HSE06": -24.1}, "η": {"r²SCAN": 0.82, "LAK": 0.84, "HSE06": 0.83}}], "other_atoms_within_4_Å": {"columns": "the atom (and its neighbours), its distance from the defect in Å, C_Q in MHz in the perfect film in r²SCAN, the same here in r²SCAN, LAK and HSE06, and η here in r²SCAN", "rows": ["Ga 25 (4 O) 2.06 18.3 48.2 48.8 50.0 0.07", "Zn 70 (3 O, was 4 O) 2.70 25.0 53.5 54.4 54.2 0.25", "O 96 (In2GaZn) 2.85 2.41 2.35 2.23 2.39 0.66", "O 76 (In2Ga) 2.98 -4.12 4.35 3.94 4.65 0.86", "O 108 (In3Ga) 3.04 2.53 2.60 2.42 2.73 0.26", "O 131 (In3Ga) 3.04 -2.30 -2.26 -2.26 -2.28 0.19", "O 111 (InGa2) 3.06 4.05 -4.25 -4.08 -4.35 0.69", "O 100 (InGaZn) 3.18 5.49 5.34 4.83 5.58 0.39", "O 137 (In2Ga2) 3.29 3.49 3.45 3.30 3.48 0.92", "O 163 (In3, was In3Zn) 3.31 4.02 4.95 4.63 5.19 0.62", "O 157 (In2Zn, was In2GaZn) 3.37 -1.86 2.86 2.58 3.10 0.83", "O 102 (InGa2) 3.45 3.04 2.97 2.69 3.06 0.42", "In 10 (5 O, was 6 O) 3.59 -289 -311 -309 -326 0.41", "O 153 (In2Zn) 3.59 3.20 3.70 3.34 3.89 0.71", "In 23 (5 O) 3.73 184 196 193 208 0.89", "O 79 (In2Ga) 3.76 5.60 5.70 5.23 5.93 0.46", "In 9 (5 O) 3.85 -274 -212 -210 -225 0.48", "Ga 44 (4 O) 3.87 18.2 16.8 16.8 17.5 0.94", "In 22 (5 O) 3.97 206 -221 -220 -232 0.78", "In 8 (4 O) 3.97 303 282 276 298 0.51"]}, "run_times": ["r²SCAN ground state, with core levels and field gradients, in VASP, 2 runs (168 atoms): 680 to 764 s each on 16 vCPUs (AMD EPYC, Intel Xeon).", "LAK ground state, with core levels and field gradients, in VASP (168 atoms): 751 s on 16 vCPUs (AMD EPYC).", "HSE06 ground state, with core levels and field gradients, in VASP (168 atoms): 2,711 s on 16 vCPUs (Intel Xeon)."]}